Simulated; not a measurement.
{"formula": "MgZn3S4", "space_group": "I-42m", "property": "Seebeck coefficient against doping and temperature", "of": {"carriers": "holes"}, "method": {"name": "Boltzmann equation at a constant relaxation time, on r²SCAN's bands with spin–orbit coupling", "program": "The DFT code and BoltzTraP2 26.3.1", "known_error": "In our only tests with gaps over 1 eV in r²SCAN, on three oxides and TiCoSb, whose gaps reach 2.2 eV, it fell short of all 14 measured coefficients, typically by a third."}, "notes": ["BoltzTraP2 interpolated the bands from 218 k-points that symmetry leaves distinct, and misses further points near the edges by about 1 meV.", "Each mass is that of one parabolic band with as many holes and the same conductivity or Seebeck coefficient.", "The values without an axis are for grains of all orientations side by side.", "While one sign of carrier conducts, the coefficient depends on how the relaxation time changes with energy, and not on its length. The second set of values has scattering in proportion to the density of states, which in doped crystals missed measurements by more, nearly always falling short, and sometimes had the wrong sign.", "Doping only moves the Fermi level in the static crystal's bands, which is crude at 10²¹ per cm³. Phonon drag and polarons are left out, and whether the crystal can be so doped or so heated isn't calculated.", "The remaining notes are on the crystal's structure and ground state.", "The gap in r²SCAN is typically 20 to 30% too narrow, by our tests."], "caution": "Some of these results are doubtful; see the notes after them.", "structure": {"cell": {"a": 5.459, "c": 10.907}, "sites": [["Mg", "2a", 0, 0, 0], ["Zn", "2b", 0, 0, 0.5], ["Zn", "4d", 0, 0.5, 0.25], ["S", "8i", 0.2423, 0.2423, 0.3718]], "relaxed_in": "r²SCAN", "starting_structure": "a calculated one from the Alexandria database"}, "values": {"net_doping_per_cm3": [1e+18, 1e+19, 1e+20, 1e+21], "seebeck_coefficient_microvolt_per_K": {"300 K": [606, 409, 224, 79], "600 K": [710, 512, 316, 139], "900 K": [763, 565, 368, 181]}, "seebeck_coefficient_with_scattering_by_density_of_states_microvolt_per_K": {"300 K": [524, 329, 158, 53], "600 K": [643, 446, 255, 99], "900 K": [704, 506, 311, 135]}, "seebeck_coefficient_by_axis_microvolt_per_K": {"a": {"300 K": [606, 409, 224, 79], "600 K": [709, 511, 316, 139], "900 K": [763, 565, 368, 180]}, "c": {"300 K": [607, 410, 224, 79], "600 K": [710, 512, 316, 139], "900 K": [764, 565, 368, 181]}}, "conductivity_over_relaxation_time_1e18_per_ohm_m_s": {"300 K": [0.026, 0.26, 2.6, 27], "600 K": [0.027, 0.27, 2.7, 27], "900 K": [0.027, 0.27, 2.7, 27]}, "conductivity_over_relaxation_time_by_axis_1e18_per_ohm_m_s": {"a": {"300 K": [0.027, 0.27, 2.7, 27], "600 K": [0.027, 0.27, 2.7, 27], "900 K": [0.027, 0.27, 2.7, 27]}, "c": {"300 K": [0.026, 0.26, 2.6, 27], "600 K": [0.027, 0.27, 2.7, 27], "900 K": [0.027, 0.27, 2.7, 27]}}, "fermi_level_below_the_valence_band_top_eV": {"300 K": [-0.11, -0.05, 0.02, 0.15], "600 K": [-0.28, -0.16, -0.04, 0.13], "900 K": [-0.48, -0.3, -0.12, 0.1]}, "conductivity_mass_in_electron_masses": {"300 K": [1.1, 1.1, 1.1, 1.0], "600 K": [1.0, 1.0, 1.0, 1.0], "900 K": [1.1, 1.1, 1.1, 1.1]}, "seebeck_mass_in_electron_masses": {"300 K": [2.4, 2.4, 2.5, 2.7], "600 K": [2.7, 2.7, 2.7, 2.7], "900 K": [2.7, 2.7, 2.7, 2.7]}, "highest_power_factor_over_relaxation_time_1e10_W_per_m_K2_s": {"300 K": 18, "600 K": 53, "900 K": 87}, "doping_at_that_power_factor_per_cm3": {"300 K": 5e+20, "600 K": 1e+21, "900 K": 1e+21}, "seebeck_coefficient_at_that_power_factor_microvolt_per_K": {"300 K": 117, "600 K": 139, "900 K": 181}, "gap_of_these_bands_eV": 2.98}, "ground_state": {"method": "r²SCAN", "program": "dft", "energy_above_hull_meV_per_atom": 17, "magnetic_order": "none"}, "notes_on_the_results": {"notes": ["The bands have a gap of 2.98 eV, against a gap of 3.00 eV without spin–orbit coupling.", "Within 0.3 eV of their top, the valence bands have maxima at Γ (one valley, shared by 2 bands) and at Γ (one valley, 0.06 eV lower).", "The highest power factor is sought among the dopings of 10¹⁷ to 10²¹ per cm³ that give the coefficient the carriers' own sign, and leave the Fermi level within 0.5 eV of the gap. At 600 and 900 K it is still rising at one of those limits."]}, "run_times": {"this_property": ["r²SCAN+SOC single point with band energies, 3 runs (8 atoms, 75 k-points): from 9 s (bands at 30 k-points) to 22 s (bands at 120 k-points) on 16 vCPUs (AMD EPYC), summing to 47 s.", "BoltzTraP2, band interpolation and Boltzmann transport (8 atoms, 16 bands, 218 irreducible k-points): 6 s on 4 vCPUs (AMD EPYC).", "BoltzTraP2, band interpolation and search for valleys (8 atoms, 16 bands, 218 irreducible k-points): 3 s on 4 vCPUs (AMD EPYC).", "Together these used 13 vCPU-minutes."]}}